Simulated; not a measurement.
{"formula": "Sr5Rh14B10", "space_group": "Fmmm", "property": "electron–phonon coupling and superconductivity", "method": {"name": "Harmonic phonons and their coupling to the electrons by linear response in PBEsol, without spin–orbit coupling, and then the isotropic Eliashberg equations, with an assumed μ* of 0.13, the conventional value (arXiv:cond-mat/9604124), which we take at the phonons' root mean square energy", "program": "dft", "known_error": "In our tests on 33 superconductors, which were without spin–orbit coupling, it missed the measured transition temperatures by a factor of about two on average, and 19 values of λ that are inferred from experiment by a factor of 1.4."}, "notes": ["The mesh of phonons stands for a supercell 17 Å wide. The electrons' smearing of 0.4 eV, with which the phonons were calculated, can hide a weak charge-density wave. For the sums over the Fermi surface, the phonons and their coupling were interpolated onto a much denser mesh.", "A transition temperature of zero means that none was found down to 0.1 K.", "It's in PBEsol since the DFT code's linear response in r²SCAN, as we've set it up, could have outlasted the time that we give a run."], "caution": "Some of these results are doubtful; see the notes after them.", "values": {"electron_phonon_coupling_lambda": 0.16, "lambda_by_the_element_that_moves": {"Sr": 0.03, "Rh": 0.08, "B": 0.06}, "three_lowest_branches_share_of_lambda_percent": 4, "most_strongly_coupled_share_of_the_zone_that_gives_half_of_lambda_percent": 42, "superconducting_temperature_K": 0.0, "superconducting_temperature_at_other_mu_star_K": {"0.10": 0, "0.16": 0}, "superconducting_temperature_anisotropic_K": 0.0, "sommerfeld_coefficient_with_phonon_enhancement_mJ_per_K2_per_mol_of_formula_units": 15, "states_of_both_spins_at_fermi_level_per_eV_per_atom": 0.19, "plasma_energy_eV": 2.4, "root_mean_square_fermi_speed_1e6_m_per_s": 0.4, "coupling_weighted_logarithmic_mean_phonon_energy_meV": 28, "coupling_weighted_root_mean_square_phonon_energy_meV": 40, "lambda_times_mean_square_phonon_energy_meV2": 260, "phonon_energy_below_which_half_of_lambda_lies_meV": 23, "highest_phonon_energy_meV": 85}, "structure": {"cell": {"a": 5.607, "b": 9.872, "c": 28.833}, "sites": [["Sr", "4a", 0, 0, 0], ["Sr", "8i", 0, 0, 0.1044], ["Sr", "8i", 0, 0, 0.2111], ["Rh", "8f", 0.25, 0.25, 0.25], ["Rh", "8i", 0, 0, 0.3474], ["Rh", "8i", 0, 0, 0.4495], ["Rh", "16j", 0.25, 0.25, 0.0507], ["Rh", "16j", 0.25, 0.25, 0.1515], ["B", "8h", 0, 0.3339, 0], ["B", "16m", 0, 0.1653, 0.3989], ["B", "16m", 0, 0.1659, 0.2983]], "relaxed_in": "r²SCAN", "starting_structure": "a measured one from the Crystallography Open Database"}, "ground_state": {"method": "r²SCAN", "program": "dft", "energy_above_hull_meV_per_atom": 0, "magnetic_order": "none"}, "notes_on_the_results": {"notes": ["The values aren't for the structure given, but for the one to which it relaxes again in PBEsol, where its volume is 1.9% smaller.", "With an eighth of the points on the mesh for the Fermi surface, λ comes out 2% higher. The full mesh's density of states is within 3% of the converged one. The phonons' own mesh wasn't refined. The phonons were calculated directly at none of the wavevectors that would double the primitive cell, so an instability there could be missed."]}, "run_times": {"this_property": ["PBEsol single point (29 atoms, 36 k-points): 18 s on 4 vCPUs (AMD EPYC).", "PBEsol single point (29 atoms, 225 k-points): 15 s on 16 vCPUs (AMD EPYC).", "PBEsol relaxation (29 atoms, 120 k-points, 5 steps): 21 s on 16 vCPUs (AMD EPYC).", "PBEsol DFPT electron–phonon coupling with its ground state, Boltzmann resistivity and Eliashberg equations (29 atoms, 72 k-points, 9-point q-mesh, 1,944-point fine k- and q-mesh): 86 min on 60 vCPUs (Intel Xeon).", "Together these used 86 vCPU-hours."]}}